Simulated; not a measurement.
{"material": "Mo(110) on TaB(101) (CrB structure)", "family": "metal films on borides", "design": {"metal": "Mo(110)", "substrate": "TaB(101)"}, "interface": "Mo(110) on TaB(101) (CrB structure)", "metal_structure": "bcc", "model": "A clean film on a clean face, at 0 K. It is strained to a common cell with at least six of its atoms to a layer, and never to a smaller one or a multiple of that, even where the two lattices match, so it usually meets the face at many different sites. The work of adhesion is the work to part them, or twice the metal's surface energy if that is less. The contact angle follows from it by the Young–Dupré equation.", "method": "r²SCAN+rVV10 with PAW at 450 eV, in the DFT code. The learned potential PET-MAD searched for the face's reconstruction and the film's placing, and DFT relaxed the lowest that it found, with the ceramic's lower half held and the film's outer layers rigid. There is no dipole correction. Each material's crystal and surface energy, and an insulator's band edges, were calculated once beforehand, and aren't among this design's timed runs.", "check_against_measurements": {"summary": "The work of adhesion was compared with published wetting, mostly read at second hand (Samsonov 1973, Passerone 2006 and 2007, and others). Nearly all is of liquid drops, whose works were divided by 0.78, the median ratio of the liquids' measured tensions to the calculated surface energies. On 18 pairs, changes were 1.21 J/m² off, against 1.36 for predicting none. All 18 were calculated to wet fully, though 13 were measured at over 90°, perhaps on oxidised faces. Each value is then twice the metal's surface energy, whatever the substrate. With one disputed pair, Cu on TiB₂, the method is no better than predicting no change. The height is unchecked. Those pairs are all on TiB₂, ZrB₂ and HfB₂, so the other borides are unchecked, as are films of Sb, Bi and compounds.", "properties": {"work of adhesion": {"bar": "missed, with an error in a change of 1.21 J/m² where at most 0.45 was allowed, and 55% of signs right where 80% were needed", "least_change_taken_as_resolved": "1.3 J/m²"}}}, "known_limit": "The work to part is the strained film's, while the metal's surface energy is the unstrained one. The contact angle, the cap on the work of adhesion and any interface energy therefore mix the two, and may be biased where the strain changes the film's area by over 5%, as it does in this cell. The size of that bias wasn't calculated.", "work_of_adhesion_J_per_m2": 4.65, "work_to_part_J_per_m2": 4.65, "work_to_part_before_sides_relax_J_per_m2": 5.82, "work_to_part_by_PET_MAD_J_per_m2": 4.25, "given_back_as_sides_relax_J_per_m2": {"film": 0.94, "ceramic": 0.23}, "contact_angle_degrees": 68, "metal_surface_energy_J_per_m2": 3.37, "ceramic_surface_energy_mean_of_both_faces_J_per_m2": 3.74, "first_layer_above_highest_ceramic_atom_angstrom": 1.85, "first_layer_to_nearest_ceramic_atom": {"Mo–Ta": {"least_angstrom": 2.53, "mean_angstrom": 2.83, "film_atoms": 12, "film_atoms_near_the_least": 6, "near_means_within_angstrom": 0.35}, "Mo–B": {"least_angstrom": 2.26, "mean_angstrom": 2.6, "film_atoms": 12, "film_atoms_near_the_least": 7, "near_means_within_angstrom": 0.35}}, "in_the_top_angstrom_of_a_cell_of_the_bare_face": "4 B and 2 Ta", "area_angstrom2": 78.7, "film_principal_strains": [-0.0253, -0.0367], "angle_as_laid_between_film_shortest_in_plane_bond_and_face_shortest_repeat_degrees": 55.1, "k_mesh": [3, 3, 1], "crystals": ["TaB is indexed in Cmcm, with a = 3.272 Å, b = 8.666 Å, c = 3.150 Å, as DFT relaxed it. It started from the Crystallography Open Database's entry 2310099, which PET-MAD relaxed first."], "structure_relaxed_by_PET_MAD": {"cell_angstrom": [[0.0, 8.666, 0.0], [-9.084, 0.0, 0.0], [0.0, 0.0, 27.704]], "elements": ["Ta", "Ta", "Ta", "Ta", "B", "B", "B", "B", "Ta", "Ta", "Ta", "Ta", "B", "B", "B", "B", "Ta", "Ta", "B", "B", "Ta", "Ta", "B", "B", "Ta", "Ta", "Ta", "Ta", "B", "B", "B", "B", "Ta", "Ta", "Ta", "Ta", "B", "B", "B", "B", "Ta", "Ta", "Ta", "Ta", "B", "B", "B", "B", "Ta", "Ta", "Ta", "Ta", "B", "B", "B", "B", "Ta", "Ta", "Ta", "Ta", "B", "B", "B", "B", "Mo", "Mo", "Mo", "Mo", "Mo", "Mo", "Mo", "Mo", "Mo", "Mo", "Mo", "Mo", "Mo", "Mo", "Mo", "Mo", "Mo", "Mo", "Mo", "Mo", "Mo", "Mo", "Mo", "Mo", "Mo", "Mo", "Mo", "Mo", "Mo", "Mo", "Mo", "Mo", "Mo", "Mo", "Mo", "Mo", "Mo", "Mo", "Mo", "Mo", "Mo", "Mo", "Mo", "Mo", "Mo", "Mo", "Mo", "Mo"], "positions_angstrom": [[-3.892, 5.607, 5.518], [-8.434, 5.607, 5.518], [-1.621, 7.39, 5.521], [-6.163, 7.39, 5.521], [-3.872, 8.063, 5.5], [-8.414, 8.063, 5.5], [-1.601, 4.934, 5.5], [-6.143, 4.934, 5.5], [-2.706, 1.223, 6.586], [-7.248, 1.223, 6.586], [-0.435, 3.11, 6.587], [-4.977, 3.11, 6.587], [-2.694, 3.743, 6.371], [-7.236, 3.743, 6.371], [-0.422, 0.589, 6.371], [-4.965, 0.589, 6.371], [-3.816, 7.393, 7.738], [-8.359, 7.393, 7.738], [-3.822, 4.866, 7.72], [-8.364, 4.866, 7.72], [-1.546, 5.606, 7.738], [-6.088, 5.606, 7.738], [-1.551, 8.133, 7.721], [-6.093, 8.133, 7.721], [-0.374, 1.262, 8.835], [-4.916, 1.262, 8.835], [-2.645, 3.072, 8.835], [-7.187, 3.072, 8.835], [-0.374, 3.812, 8.835], [-4.916, 3.812, 8.835], [-2.645, 0.522, 8.835], [-7.187, 0.522, 8.835], [-3.763, 5.604, 9.997], [-8.293, 5.597, 10.014], [-1.482, 7.399, 10.009], [-6.029, 7.405, 10.013], [-3.754, 8.118, 10.021], [-8.29, 8.137, 10.002], [-1.478, 4.871, 9.991], [-6.028, 4.87, 10.023], [-2.57, 1.226, 11.098], [-7.1, 1.251, 11.13], [-0.292, 3.089, 11.084], [-4.837, 3.1, 11.118], [-2.568, 3.844, 11.054], [-7.105, 3.836, 11.13], [-0.29, 0.493, 11.082], [-4.833, 0.481, 11.095], [-1.403, 5.602, 12.292], [-5.986, 5.629, 12.338], [-3.682, 7.33, 12.371], [-8.21, 7.424, 12.314], [-1.393, 8.101, 12.316], [-5.94, 8.15, 12.314], [-3.652, 4.877, 12.251], [-8.222, 4.877, 12.33], [-0.278, 1.302, 13.25], [-4.696, 1.26, 13.282], [-2.501, 3.077, 13.236], [-7.03, 3.051, 13.384], [-0.216, 3.788, 13.285], [-4.682, 3.9, 13.368], [-2.459, 0.455, 13.348], [-6.988, 0.614, 13.435], [-10.142, 7.589, 14.681], [-9.901, 11.972, 15.451], [-11.514, 9.869, 15.472], [-13.006, 7.727, 15.318], [-11.509, 14.125, 15.203], [-13.09, 11.968, 15.502], [-14.7, 9.878, 15.63], [-16.066, 7.624, 15.134], [-14.488, 14.147, 15.227], [-16.078, 12.148, 15.885], [-8.398, 9.831, 15.609], [-8.432, 14.162, 14.646], [-8.512, 7.61, 17.53], [-8.529, 12.014, 17.82], [-10.018, 9.805, 17.726], [-11.502, 7.648, 17.572], [-10.002, 14.206, 17.516], [-11.512, 12.033, 17.688], [-13.03, 9.814, 17.748], [-14.554, 7.635, 17.642], [-13.021, 14.201, 17.621], [-14.509, 12.036, 17.814], [-16.075, 9.787, 17.782], [-16.083, 14.262, 17.651], [-10.007, 7.669, 19.981], [-10.007, 12.002, 19.981], [-11.521, 9.836, 19.981], [-13.035, 7.669, 19.981], [-11.521, 14.169, 19.981], [-13.035, 12.002, 19.981], [-14.549, 9.836, 19.981], [-16.063, 7.669, 19.981], [-14.549, 14.169, 19.981], [-16.063, 12.002, 19.981], [-8.493, 9.836, 19.981], [-8.493, 14.169, 19.981], [-8.493, 7.669, 22.204], [-8.493, 12.002, 22.204], [-10.007, 9.836, 22.204], [-11.521, 7.669, 22.204], [-10.007, 14.169, 22.204], [-11.521, 12.002, 22.204], [-13.035, 9.836, 22.204], [-14.549, 7.669, 22.204], [-13.035, 14.169, 22.204], [-14.549, 12.002, 22.204], [-16.063, 9.836, 22.204], [-16.063, 14.169, 22.204]]}, "structure_relaxed_by_DFT": {"cell_angstrom": [[0.0, 8.666, 0.0], [-9.084, 0.0, 0.0], [0.0, 0.0, 27.704]], "elements": ["Ta", "Ta", "Ta", "Ta", "B", "B", "B", "B", "Ta", "Ta", "Ta", "Ta", "B", "B", "B", "B", "Ta", "Ta", "B", "B", "Ta", "Ta", "B", "B", "Ta", "Ta", "Ta", "Ta", "B", "B", "B", "B", "Ta", "Ta", "Ta", "Ta", "B", "B", "B", "B", "Ta", "Ta", "Ta", "Ta", "B", "B", "B", "B", "Ta", "Ta", "Ta", "Ta", "B", "B", "B", "B", "Ta", "Ta", "Ta", "Ta", "B", "B", "B", "B", "Mo", "Mo", "Mo", "Mo", "Mo", "Mo", "Mo", "Mo", "Mo", "Mo", "Mo", "Mo", "Mo", "Mo", "Mo", "Mo", "Mo", "Mo", "Mo", "Mo", "Mo", "Mo", "Mo", "Mo", "Mo", "Mo", "Mo", "Mo", "Mo", "Mo", "Mo", "Mo", "Mo", "Mo", "Mo", "Mo", "Mo", "Mo", "Mo", "Mo", "Mo", "Mo", "Mo", "Mo", "Mo", "Mo", "Mo", "Mo"], "positions_angstrom": [[-3.892, 5.607, 5.518], [-8.434, 5.607, 5.518], [-1.621, 7.39, 5.521], [-6.163, 7.39, 5.521], [-3.872, 8.063, 5.5], [-8.414, 8.063, 5.5], [-1.601, 4.934, 5.5], [-6.143, 4.934, 5.5], [-2.706, 1.223, 6.586], [-7.248, 1.223, 6.586], [-0.435, 3.11, 6.587], [-4.977, 3.11, 6.587], [-2.694, 3.743, 6.371], [-7.236, 3.743, 6.371], [-0.422, 0.589, 6.371], [-4.965, 0.589, 6.371], [-3.816, 7.393, 7.738], [-8.359, 7.393, 7.738], [-3.822, 4.866, 7.72], [-8.364, 4.866, 7.72], [-1.546, 5.606, 7.738], [-6.088, 5.606, 7.738], [-1.551, 8.133, 7.721], [-6.093, 8.133, 7.721], [-0.374, 1.262, 8.835], [-4.916, 1.262, 8.835], [-2.645, 3.072, 8.835], [-7.187, 3.072, 8.835], [-0.374, 3.812, 8.835], [-4.916, 3.812, 8.835], [-2.645, 0.522, 8.835], [-7.187, 0.522, 8.835], [-3.76, 5.6, 9.996], [-8.298, 5.598, 10.008], [-1.483, 7.403, 10.009], [-6.027, 7.404, 10.012], [-3.758, 8.119, 10.031], [-8.288, 8.137, 10.001], [-1.481, 4.867, 9.996], [-6.025, 4.867, 10.023], [-2.568, 1.234, 11.094], [-7.096, 1.257, 11.116], [-0.29, 3.082, 11.072], [-4.834, 3.083, 11.099], [-2.561, 3.841, 11.057], [-7.094, 3.829, 11.112], [-0.277, 0.505, 11.072], [-4.824, 0.489, 11.096], [-1.394, 5.597, 12.29], [-5.976, 5.613, 12.318], [-3.684, 7.333, 12.373], [-8.213, 7.424, 12.295], [-1.398, 8.089, 12.316], [-5.947, 8.151, 12.337], [-3.654, 4.865, 12.268], [-8.221, 4.869, 12.312], [-0.278, 1.297, 13.247], [-4.689, 1.258, 13.289], [-2.496, 3.078, 13.248], [-7.02, 3.048, 13.361], [-0.209, 3.776, 13.27], [-4.702, 3.856, 13.355], [-2.468, 0.451, 13.368], [-7.0, 0.633, 13.441], [-10.137, 7.586, 14.612], [-9.856, 12.019, 15.425], [-11.464, 9.898, 15.483], [-12.95, 7.732, 15.286], [-11.46, 14.165, 15.252], [-13.086, 12.0, 15.509], [-14.701, 9.884, 15.645], [-16.042, 7.612, 15.074], [-14.448, 14.201, 15.158], [-16.087, 12.205, 15.854], [-8.368, 9.828, 15.605], [-8.379, 14.174, 14.572], [-8.471, 7.655, 17.514], [-8.508, 12.034, 17.804], [-9.992, 9.838, 17.726], [-11.468, 7.678, 17.576], [-9.974, 14.231, 17.501], [-11.493, 12.043, 17.701], [-13.008, 9.833, 17.727], [-14.519, 7.656, 17.61], [-13.004, 14.228, 17.631], [-14.492, 12.053, 17.783], [-16.048, 9.841, 17.791], [-16.05, 14.276, 17.622], [-9.982, 7.692, 19.966], [-9.982, 12.026, 19.966], [-11.496, 9.859, 19.966], [-13.01, 7.692, 19.966], [-11.496, 14.192, 19.966], [-13.01, 12.026, 19.966], [-14.524, 9.859, 19.966], [-16.038, 7.692, 19.966], [-14.524, 14.192, 19.966], [-16.038, 12.026, 19.966], [-8.468, 9.859, 19.966], [-8.468, 14.192, 19.966], [-8.468, 7.692, 22.189], [-8.468, 12.026, 22.189], [-9.982, 9.859, 22.189], [-11.496, 7.692, 22.189], [-9.982, 14.192, 22.189], [-11.496, 12.026, 22.189], [-13.01, 9.859, 22.189], [-14.524, 7.692, 22.189], [-13.01, 14.192, 22.189], [-14.524, 12.026, 22.189], [-16.038, 9.859, 22.189], [-16.038, 14.192, 22.189]]}, "run_times": ["search of a film's placings with PET-MAD (112 atoms): 56 s on 16 vCPUs (Intel Xeon).", "r²SCAN+rVV10 relaxation of a slab, 5 runs (48 to 112 atoms): 32 to 767 s each on 16 vCPUs (AMD EPYC, Intel Xeon)."]}